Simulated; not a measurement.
{"formula": "NaBa4B3N6", "space_group": "Im-3m", "property": "lattice thermal conductivity", "of": {"temperature_K": 600}, "method": {"name": "the phonons' Boltzmann equation with three-phonon, four-phonon and isotope scattering, and wave-like tunnelling between branches, on forces from r²SCAN", "program": "The DFT code, phono3py 4.13 and FourPhonon 1.3, with our own scripts for the force constants", "known_error": "In our tests near 300 K, some in PBEsol, crystals that were too anharmonic for this method or had imaginary modes came out at 0.3 to 4 times the measured value."}, "notes": ["Wavevectors q are in the reciprocal axes of the conventional cell.", "The remaining notes are on the crystal's structure and ground state.", "The gap in r²SCAN is typically 20 to 30% too narrow, by our tests."], "caution": "Some of these results are doubtful; see the notes after them.", "values": {"conductivity_W_per_m_K": null}, "structure": {"cell": {"a": 7.913}, "sites": [["Na", "2a", 0, 0, 0], ["Ba", "8c", 0.25, 0.25, 0.25], ["B", "6b", 0, 0.5, 0.5], ["N", "12e", 0.3297, 0, 0]], "relaxed_in": "r²SCAN", "starting_structure": "a measured one from the Crystallography Open Database"}, "ground_state": {"method": "r²SCAN", "program": "dft", "energy_above_hull_meV_per_atom": 0, "magnetic_order": "none"}, "notes_on_the_results": {"notes": ["The conductivity isn't settled, since the calculation gives its phonons a mean width of 12.2% of their frequencies, which is too wide for the method, whose limit is 8%. That width may be the method's error, since the crystal has stiff bonds, with phonons up to 1702 cm⁻¹, and where such bonds swing, as in a molecular ion, this method can overstate four-phonon scattering. Without four-phonon scattering, whose calculated rates are unsure once they are so high, the mean width would be 5.8%. The fitted force constants give no imaginary phonon.", "The solution itself came to 1.18 W/(m K), as a mean over directions. That and the figures below may be far off, and count as no values. In our tests, crystals that were too anharmonic mostly came out at 0.4 to 0.9 times their measured conductivities, but CuI at 4 times. The force constants were fitted to the forces in 44 randomly displaced supercells, with Born charges found by perturbation theory with r²SCAN.", "The heat capacity is 2.08 MJ/(m³ K). In displacements as large as classical thermal motion's, the cubic forces are 25% of the harmonic ones. The strongest bonds set that figure, which says little of a loosely held atom. Over all the modes, most of which carry little heat, the phonons' widths are on average 12.2% of their frequencies, and would be 5.8% without four-phonon scattering. Four-phonon collisions make 24% of the scattering of those that carry the heat.", "Half of the heat is carried by phonons below 49 cm⁻¹, and nine tenths below 115, in a spectrum that reaches 1702 and whose widest gap runs from 1038 to 1652. Half is carried by free paths of over 4.9 nm, in modes that hold 1.8% of the heat capacity. Half is carried by phonons that are faster than 2.1 km/s, and half by those that live longer than 2.2 ps. These medians follow whichever modes still carry the heat, so more scattering can raise them.", "By frequency, in steps of 20 cm⁻¹ from zero, the shares of the heat are 11, 26, 28, 14, 7, 6, 2, 1, 0 and 1%, with 5% above 200. By branch, counted from the lowest at each wavevector, the first 6 carry 18, 25, 20, 5, 10 and 2%, and the other 36 together 20%.", "These are the 8 modes with the largest shares of the heat on this mesh of 729 wavevectors, each with its number of equivalent wavevectors, its frequency, speed and lifetime, and their joint share: branch 3 at q = (1/9, 1/9, 0), ×12, 32 cm⁻¹, 4.6 km/s, 6.0 ps, 7.8%; branch 2 at q = (1/9, 1/9, 0), ×12, 18 cm⁻¹, 2.7 km/s, 16 ps, 7.0%; branch 1 at q = (1/9, 1/9, 0), ×12, 16 cm⁻¹, 2.3 km/s, 11 ps, 3.6%; branch 5 at q = (1/3, 1/9, 0), ×24, 69 cm⁻¹, 4.1 km/s, 2.3 ps, 3.2%; branch 4 at q = (2/9, 1/9, 1/9), ×24, 53 cm⁻¹, 4.2 km/s, 1.8 ps, 2.9%; branch 5 at q = (1/3, 2/9, 1/9), ×48, 75 cm⁻¹, 3.0 km/s, 1.8 ps, 2.7%; branch 2 at q = (2/9, 1/9, 1/9), ×24, 29 cm⁻¹, 2.4 km/s, 5.1 ps, 2.7%; branch 2 at q = (1/3, 2/9, 1/9), ×48, 44 cm⁻¹, 2.2 km/s, 3.4 ps, 2.7%. The modes nearest Γ also stand for the longer waves that the mesh misses, so their shares, and those of the lowest frequencies, depend on the mesh. The four-phonon rates are sampled at random, so the lifetime and share of a mode that is scattered mostly that way can be far off.", "It would be 26% higher without four-phonon scattering, 3% higher with one isotope of each element, and the same by relaxation times, which treat every collision as resisting the flow. Tunnelling between modes gives 32% of it, or 0.38 W/(m K), which is left out of the shares of the heat above. Our own correction for the longest sound waves, which phono3py's mesh samples poorly, gives 7% of the conductivity. In grains of 100 nm, whose walls scatter every phonon, it is 1.10 W/(m K), or 93% as much. That includes 0.38 W/(m K) of tunnelling, which was calculated again with the walls' scattering added to the modes' widths. Of the heat in those grains, tunnelling aside, half is carried below 52 cm⁻¹ and nine tenths below 118, and the lowest three branches carry 60%. Tunnelling isn't calculated again for the mean values without four-phonon scattering and with one isotope of each element, but is held at 0.38 W/(m K).", "By the fitted force constants, the lowest optical mode at Γ is 47 cm⁻¹, with 100% of its kinetic energy on Ba; and the lowest mode of the waves that double the cell, at H, is 16 cm⁻¹, with 91% of its kinetic energy on Ba. Under 40 cm⁻¹ the fit can be off by tens of cm⁻¹, and can hide a weak instability. A mode can be low because its atoms are heavy, so these shares needn't show which atom is held most loosely.", "At 600 K its phonons are strongly damped. Heat then also shifts their frequencies, which is left out, and can change the value by a third or more. The widths and the four-phonon share may be too high, and the conductivity too low, since the crystal has stiff bonds, with phonons up to 1702 cm⁻¹, and where such bonds swing, as in a molecular ion, this method can overstate four-phonon scattering.", "A separate calculation of its harmonic spectrum, by frozen waves, found no imaginary mode at its own wavevectors."]}, "run_times": {"this_property": ["Drawing of randomly displaced supercells: 2 s on 4 vCPUs (AMD EPYC).", "r²SCAN single point, 24 runs: from 7 s (70 atoms, 4 k-points) to 16 s (70 atoms, 9 k-points) on 16 vCPUs (AMD EPYC), summing to 3.9 min.", "r²SCAN single point, 24 runs: from 13 s (42 atoms, 4 k-points) to 24 s (42 atoms, 2×2×2 k-mesh) on 4 vCPUs (AMD EPYC), summing to 7.0 min.", "r²SCAN DFPT permittivity and Born charges with their ground state (14 atoms, 4×4×4 k-mesh, further k-points of its own for the field's response): 9 s on 16 vCPUs (AMD EPYC).", "phono3py and FourPhonon, phonon Boltzmann transport with three-phonon scattering and randomly sampled four-phonon processes, after a fit of force constants to given forces (14 atoms, 729 three-phonon q-points): 1.8 min on 16 vCPUs (Intel Xeon).", "Together these used 2.0 vCPU-hours."]}}